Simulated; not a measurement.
{"material": "amorphous Si₆₈P₁₅Li₉Zr₈ oxide", "family": "silicate glasses and oxynitrides", "design": {"base": "Si", "second": "Li", "second_percent": 9, "third": "P", "third_percent": 15, "fourth": "Zr", "fourth_percent": 8, "nitrogen": 0}, "nominal_atomic_percent": {"Li": 3.06, "O": 65.99, "P": 5.1, "Si": 23.13, "Zr": 2.72}, "method": "One cell of this glass, which learned potentials quenched from the melt and DFT then relaxed. One cell's values scatter about the glass's. Springs kept the hot anions from pairing. So fast a quench leaves more disorder than a real glass has, and the composition may really crystallise or unmix. VASP then calculated the cells in r²SCAN+rVV10 at one k-point, without spin. A cell counts as relaxed if no force is over 0.15 eV/Å. A learned potential proposes how the ions follow a strain or a field, and directions in which it slides are pinned. That can leave one cell's modulus a fifth too high. The moduli are Voigt's averages, an upper bound. Neighbours are counted within 1.32 times the cation's usual distance to its three nearest anions, and their means are over the cations. The mean bond length averages each kind of bond's median. The formation energy is from the elements' crystals and molecules, whose runs had their own cutoff and k-meshes, with no correction. The electrons' responses are plain r²SCAN's. The spectrum is of independent electrons on a finer mesh, with the empty bands raised by HSE06's shift. Tauc's line is fitted where α is 30,000 to 100,000 per cm, and no gap is given where it ends well below the cells' lowest transitions. The index is at 633 nm, from ε∞ in a finite field, with that spectrum's dispersion.", "check_against_measurements": {"summary": "Against measurements on dense films and bulk glasses of oxides and oxynitrides, this method's mean error, and its root-mean-square error in a change, were: density 1% low and 5% (45 cases); Young's modulus 18% low and 21% (29 cases); index 1% high and 3% (34 cases); dielectric constant κ 3% low and 37% (76 cases); Tauc gap 13% low and 23% (31 cases, and 1 with no value). Over amorphous materials of all sorts, they were 1% high and 2% for 50 bond lengths, and 1% high and 13% for 53 coordination numbers. No formation energy or thermal conductivity was compared.", "properties": {"density": {"bar": "met", "least_change_taken_as_resolved": "12%"}, "Young's modulus": {"bar": "missed, with an error in a change of 21% (23% among films), against a bar of 11% and 64% for predicting no change", "least_change_taken_as_resolved": "26%"}, "refractive index": {"bar": "missed, with an error in a change of 4.1% among films, against a bar of 3.5% and 19% for predicting no change", "least_change_taken_as_resolved": "7%"}, "dielectric constant κ": {"bar": "missed, with an error in a change of 37% (45% among films), against a bar of 15% and 90% for predicting no change", "least_change_taken_as_resolved": "57%"}, "Tauc gap": {"bar": "missed, with an error in a change of 23%, against a bar of 9% and 39% for predicting no change", "least_change_taken_as_resolved": "26%"}, "mean bond length": {"bar": "missed, with an error in a change of 2.7% among films, against a bar of 2% and 22% for predicting no change", "least_change_taken_as_resolved": "4%"}, "mean coordination number": {"bar": "missed, with an error in a change of 13% (15% among films), against a bar of 10% and 69% for predicting no change", "least_change_taken_as_resolved": "17%"}}}, "atoms_in_the_cell": {"Li": 3, "O": 66, "P": 5, "Si": 23, "Zr": 3}, "density_g_per_cm3": 2.679, "youngs_modulus_gpa": 65.832, "mean_coordination": 4.206, "mean_bond_length_angstrom": 1.706, "formation_energy_ev_per_atom": -2.886, "bulk_modulus_gpa": 48.293, "shear_modulus_gpa": 25.861, "failures": [], "structure_from_the_learned_potential": {"cubic_cell_side_angstrom": 10.993, "positions_angstrom": {"Li": [[4.229, 0.665, 9.89], [5.552, 2.85, 2.686], [9.208, 7.298, 0.715]], "O": [[4.558, 6.801, 6.788], [8.208, 4.21, 7.121], [4.353, 0.93, 7.369], [3.892, 9.631, 9.383], [10.002, 9.309, 6.121], [10.709, 3.017, 2.153], [9.652, 4.047, 4.436], [6.393, 4.518, 0.209], [3.378, 10.239, 3.234], [10.366, 2.777, 8.924], [8.161, 9.367, 7.786], [0.559, 2.116, 4.41], [5.747, 4.446, 6.117], [10.615, 0.182, 3.081], [6.223, 10.577, 6.013], [10.109, 5.267, 8.339], [7.905, 5.559, 9.358], [2.091, 10.548, 7.817], [7.548, 6.521, 1.337], [1.253, 9.05, 9.759], [2.784, 6.044, 0.616], [8.287, 10.653, 4.248], [6.34, 0.186, 8.647], [8.717, 9.781, 10.356], [1.229, 9.375, 4.439], [2.515, 7.955, 7.812], [4.673, 7.782, 0.085], [4.085, 1.837, 2.069], [1.667, 1.291, 2.0], [7.772, 8.486, 5.508], [10.859, 9.725, 0.805], [4.191, 7.239, 2.554], [8.159, 2.945, 10.195], [6.481, 1.146, 2.902], [9.273, 7.189, 7.254], [10.386, 6.978, 4.632], [2.296, 6.723, 5.472], [6.653, 2.038, 6.657], [2.958, 1.615, 10.837], [7.071, 6.42, 7.106], [2.793, 4.339, 6.407], [2.314, 8.577, 1.077], [1.075, 6.622, 2.733], [5.748, 5.03, 2.452], [10.82, 4.493, 10.663], [5.142, 10.38, 0.466], [7.941, 4.083, 2.074], [2.096, 2.06, 7.506], [6.055, 9.522, 3.573], [8.65, 0.677, 8.78], [3.782, 5.066, 4.034], [9.922, 8.013, 2.549], [8.445, 10.839, 1.671], [3.573, 8.988, 5.601], [2.65, 0.434, 5.417], [8.763, 2.122, 3.244], [0.203, 7.093, 0.261], [6.547, 9.028, 9.671], [0.26, 3.625, 6.511], [1.347, 4.267, 8.717], [1.249, 4.569, 4.299], [9.948, 1.114, 10.972], [5.872, 6.57, 4.581], [2.35, 3.585, 1.356], [6.152, 3.69, 8.658], [10.024, 5.451, 2.402]], "P": [[2.783, 2.121, 1.237], [10.586, 6.723, 3.172], [10.838, 4.244, 9.178], [8.825, 8.55, 6.704], [6.992, 5.175, 1.491]], "Si": [[5.13, 9.156, 10.369], [8.48, 5.738, 7.792], [6.978, 9.79, 4.833], [5.849, 6.082, 6.155], [9.244, 1.833, 9.692], [9.342, 3.652, 2.872], [0.118, 3.583, 4.926], [2.526, 5.198, 5.039], [0.338, 1.612, 2.879], [5.937, 0.676, 7.172], [3.455, 7.415, 1.092], [7.191, 4.18, 9.802], [9.543, 10.603, 0.472], [6.704, 3.581, 7.105], [3.233, 7.635, 6.418], [2.698, 9.987, 4.647], [8.053, 0.737, 2.971], [1.683, 3.564, 7.273], [2.8, 0.727, 6.987], [7.673, 10.221, 9.123], [0.878, 8.559, 0.263], [2.438, 9.275, 8.729], [4.878, 6.076, 3.411]], "Zr": [[10.346, 9.419, 4.074], [1.063, 5.264, 1.149], [5.004, 10.835, 2.377]]}}, "structure_relaxed_by_dft": {"cubic_cell_side_angstrom": 11.006, "positions_angstrom": {"Li": [[4.25, 0.664, 9.898], [5.519, 2.872, 2.754], [9.223, 7.309, 0.75]], "O": [[4.557, 6.816, 6.793], [8.216, 4.218, 7.121], [4.359, 0.912, 7.37], [3.903, 9.626, 9.383], [10.027, 9.302, 6.096], [10.723, 3.033, 2.134], [9.661, 4.045, 4.441], [6.408, 4.536, 0.214], [3.403, 10.257, 3.242], [10.375, 2.79, 8.948], [8.215, 9.384, 7.785], [0.541, 2.109, 4.399], [5.751, 4.456, 6.128], [10.616, 0.197, 3.043], [6.234, 10.589, 6.008], [10.118, 5.269, 8.345], [7.916, 5.565, 9.368], [2.093, 10.56, 7.833], [7.549, 6.537, 1.354], [1.263, 9.064, 9.787], [2.787, 6.052, 0.642], [8.302, 10.681, 4.253], [6.361, 0.179, 8.641], [8.715, 9.803, 10.378], [1.228, 9.391, 4.416], [2.499, 7.963, 7.815], [4.676, 7.8, 0.096], [4.083, 1.837, 2.079], [1.671, 1.3, 1.993], [7.786, 8.502, 5.515], [10.854, 9.724, 0.817], [4.197, 7.261, 2.568], [8.166, 2.949, 10.217], [6.481, 1.155, 2.922], [9.28, 7.197, 7.252], [10.38, 6.884, 4.672], [2.295, 6.729, 5.468], [6.655, 2.041, 6.658], [2.976, 1.613, 10.856], [7.077, 6.433, 7.12], [2.793, 4.352, 6.412], [2.315, 8.594, 1.097], [1.073, 6.617, 2.762], [5.755, 5.05, 2.456], [10.836, 4.519, 10.668], [5.17, 10.395, 0.442], [7.947, 4.107, 2.082], [2.116, 2.069, 7.525], [6.077, 9.536, 3.561], [8.668, 0.682, 8.795], [3.789, 5.075, 4.034], [9.943, 7.999, 2.599], [8.442, 10.855, 1.677], [3.564, 8.999, 5.606], [2.639, 0.433, 5.427], [8.78, 2.138, 3.223], [0.207, 7.105, 0.289], [6.558, 9.027, 9.65], [0.264, 3.609, 6.518], [1.34, 4.273, 8.723], [1.255, 4.55, 4.299], [9.958, 1.117, 10.996], [5.881, 6.585, 4.594], [2.358, 3.585, 1.357], [6.164, 3.687, 8.669], [10.043, 5.441, 2.409]], "P": [[2.791, 2.124, 1.237], [10.604, 6.7, 3.215], [10.851, 4.257, 9.188], [8.851, 8.559, 6.698], [6.997, 5.189, 1.499]], "Si": [[5.148, 9.158, 10.366], [8.491, 5.747, 7.798], [6.994, 9.803, 4.831], [5.853, 6.094, 6.169], [9.256, 1.84, 9.712], [9.358, 3.684, 2.864], [0.112, 3.576, 4.932], [2.525, 5.2, 5.036], [0.334, 1.63, 2.857], [5.945, 0.673, 7.169], [3.46, 7.429, 1.105], [7.196, 4.188, 9.817], [9.546, 10.619, 0.483], [6.711, 3.585, 7.111], [3.225, 7.641, 6.422], [2.7, 10.003, 4.647], [8.06, 0.755, 2.975], [1.689, 3.569, 7.281], [2.8, 0.727, 7.001], [7.695, 10.229, 9.121], [0.882, 8.572, 0.277], [2.439, 9.281, 8.74], [4.887, 6.093, 3.42]], "Zr": [[10.359, 9.467, 4.048], [1.064, 5.264, 1.159], [5.02, 10.852, 2.361]]}}, "run_times": ["melt and quench on the learned potential PET-MAD-S 1.6 (with VASP's single points, to correct its pressure), 6 runs (97 to 100 atoms): 7,737 to 11,647 s each on 4 vCPUs (AMD EPYC).", "r²SCAN+rVV10 relaxation in VASP, 6 runs (97 to 100 atoms): 367 to 459 s each on 16 vCPUs (AMD EPYC, Intel Xeon).", "r²SCAN response to a field in VASP, 4 runs (97 to 100 atoms): 1,429 to 2,728 s each on 16 vCPUs (AMD EPYC).", "r²SCAN+rVV10 force constants in VASP, 4 runs (97 to 100 atoms): 449 to 810 s each on 16 vCPUs (AMD EPYC).", "r²SCAN+rVV10 elastic constants in VASP, 6 runs (97 to 100 atoms): 920 to 1,820 s each on 16 vCPUs (AMD EPYC).", "HSE06 levels in VASP, 4 runs (97 to 100 atoms): 150 to 186 s each on 16 vCPUs (AMD EPYC, Intel Xeon).", "r²SCAN optical spectrum in VASP, 4 runs (97 to 100 atoms): 489 to 1,278 s each on 16 vCPUs (AMD EPYC).", "r²SCAN response to a field in VASP (again, by damped steps, as the Born charges had missed their sum rule) (100 atoms): 1,577 s on 16 vCPUs (AMD EPYC)."]}